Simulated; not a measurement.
{"formula": "Mg2TiO4", "space_group": "P4_122", "property": "point defect", "of": {"defect": "interstitial Mg"}, "method": {"name": "r²SCAN supercell at one k-point, searched from several starting structures in PBEsol, corrected for its size, and set against HSE06's band edges", "program": "VASP 6.6.1, with our DFT code for the band edges and the permittivity, and pydefect 0.10.1 for the correction", "known_error": "This sort of defect wasn't checked systematically, but donors' levels deeper than 0.1 eV were 0.4 eV from measured ones on average, and anion vacancies' 0.6 eV; formation energies were 0.5 eV off for Schottky and Frenkel pairs, nearly all in halides, and a like calculation of neutral oxygen vacancies was 0.8 eV off."}, "notes": ["Charges from +2 to 0 were calculated, in a supercell of 112 atoms whose images lie 11.9 Å apart. There, at one mean-value k-point, away from Γ, VASP relaxed seven defect structures with PBEsol, and then, with r²SCAN, the best at each charge that the defect held. A relaxation stops, often at its first step in the second functional, once it is predicted to gain under 4 meV more in the first or 8 meV in the second, and that gain is counted. One that runs out of steps may have up to 50 meV left. The size correction (after Kumagai and Oba) uses a static permittivity of 13.0 to 18.7 by axis.", "Only its likeliest places were calculated, so a lower one may have been missed. Only the nearest neighbours are listed, so longer bonds may be left out. In such a compound of Ti, HSE06's gap may be too wide as well as too narrow, and the levels' depths err with it. The edges' error also passes into the formation energies of charged states, and of those with a shallow or localised carrier.", "The remaining notes are on the crystal's structure and ground state.", "In a wide-gap oxide of Ti, V, Nb, Ta, Mo or W, the gap in r²SCAN is typically 0 to 15% below the measured edge of absorption, by our tests."], "caution": "Some of these results are doubtful; see the notes after them.", "structure": {"cell": {"a": 5.978, "c": 8.396}, "sites": [["Mg", "4a", 0, 0.2485, 0], ["Mg", "4c", 0.2521, 0.2521, 0.375], ["Ti", "4b", 0.5, 0.2365, 0], ["O", "8d", 0.0266, 0.2627, 0.7523], ["O", "8d", 0.2607, 0.4831, 0.9834]], "relaxed_in": "r²SCAN", "starting_structure": "a calculated one from the Materials Cloud three-dimensional crystals database, as copied in the data set Massive Atomic Diversity"}, "values": {"host_band_gap_eV": 5.23, "stable_charges": [2, 1, 0], "further_charges_may_be_stable": true, "transition_levels": [{"charges": "+2/+1", "above_valence_band_eV": 4.0, "below_conduction_band_eV": 1.24, "kind": "electron localised at the defect"}, {"charges": "+1/0", "above_valence_band_eV": null, "below_conduction_band_eV": null}], "formation_energy_with_fermi_level_at_valence_band_top_eV": {"+2": -6.01, "+1": -2.02, "0": null}, "formation_energy_with_fermi_level_in_mid_gap_eV": -0.78, "growth_for_these_energies": {"favours_the_defect": "most", "chemical_potentials_from_elements_at_0_K_eV": {"Mg": -1.3}, "in_equilibrium_with": ["the phases into which the crystal would decompose, in its place", "solid MgO from the Materials Project", "solid TiO from the Materials Project"]}, "opposite_growth": {"chemical_potentials_from_elements_at_0_K_eV": {"Mg": -4.85}, "in_equilibrium_with": ["the phases into which the crystal would decompose, in its place", "O₂ gas at 1000 K and 1 bar", "solid MgTiO₃ from the Materials Project"], "adds_to_formation_energy_eV": 3.55}, "unpaired_electrons": {"+2": 0, "+1": 1}, "capture_of_a_carrier": {"charge_before": 1, "captures": "hole", "zero_phonon_line_eV": 4.0, "relaxation_energy_eV": 1.02, "mean_phonon_energy_meV": 73, "huang_rhys_factor": 13.9, "classical_barrier_to_nonradiative_capture_eV": 2.17, "emission_peak_if_radiative_eV": 2.98, "emission_width_at_300_K_eV": 0.68}}, "ground_state": {"method": "r²SCAN", "program": "our DFT code", "energy_above_hull_meV_per_atom": 5, "magnetic_order": "none"}, "notes_on_the_results": {"notes": ["Aligned by the mean electrostatic potential, HSE06's valence-band top lies 0.74 eV below r²SCAN's, and its conduction-band bottom 0.54 eV above r²SCAN's, whose gap is 3.95 eV with the supercell's settings. Unless it is said below, a deep level stays put while those edges move, so its depth changes by that edge's shift.", "At the level (+2/+1) the electron is localised on a single Ti (one with 6 O neighbours). Its energy is taken from the orbital that it fills, in the distorted cell with that orbital empty, since r²SCAN would spread it out, and moves with the conduction-band bottom from r²SCAN to HSE06. The level (+1/0) isn't given: a further electron may well be held like the one before it, but this method can't show how deeply. It isn't known whether the defect can turn negative.", "At a charge of +2, it has 5 O at 1.93 to 2.23 Å, and one Mg atom has moved 1.5 Å away from it. At a charge of +1 the defect has the localised electron. 70% of its orbital is on one Ti, with 17% on another Ti nearby. The first Ti's 6 bonds to O, of 1.89 to 2.05 Å, lengthen by between 0.01 and 0.12 Å.", "These energies put the crystal 5 meV per atom above its competing phases of other formulas, which is within the functional's error, so it is taken as level with them, which narrows the chemical potentials' range or fixes them. From its element at 0 K, whatever else that would form, it costs 1.30 eV less.", "At a charge of +1 the defect can capture a hole from the valence-band top, which frees 4.00 eV. The atoms then move, by 1.4 amu^½ Å in mass-weighted distance, and give 1.02 eV to phonons, so the emission peaks at 2.98 eV. Of that relaxation, 0.37 eV is the correction for the cell's size, mostly for the ions' polarisation beyond it. The motion and its forces are only those within the cell. By the forces that set off that motion, the phonons' mean energy is 73 meV, and so the Huang–Rhys factor is 14. That makes the band 0.64 eV wide at half its height in the cold, and 0.68 eV at 300 K. The two states' parabolas cross 2.2 eV up, which is the classical barrier to capture without light. Any error in HSE06's gap passes into these energies. Stiff modes rule the phonons' mean energy, so the Huang–Rhys factor is a lower bound. The hole is taken from its band's edge, though by this method it first traps itself in this crystal, by 0.76 eV, which would lower the zero-phonon line by as much. In our tests in GaN, this method's emission peaks were 0.15 to 0.9 eV too low.", "By this method an electron also traps itself in the perfect crystal, by 0.72 eV, so no more than the rest of its depth binds it to the defect.", "These numbers aren't settled, and are only for information. With the Fermi level at the valence-band top, the formation energy came out at 3.05 eV or less at a charge of 0. A bound isn't a run's energy, but that of the next charge with a weakly bound carrier added.", "O₂ is taken as no richer than at 1000 K and 1 bar, and all else is at 0 K. With the Fermi level less than 3.01 eV above the valence-band top its energy is below zero, so it would form until it had pushed the Fermi level back."]}, "run_times": {"this_property": ["Our DFT code, r²SCAN single point (28 atoms, 36 k-points): 13 s on 4 vCPUs (AMD EPYC).", "Our DFT code, HSE06 single point (28 atoms, 32 k-points): 52 s on 16 vCPUs (AMD EPYC).", "Our DFT code, r²SCAN single point with band energies (28 atoms, 64 k-points, bands at 4 k-points): 22 s on 4 vCPUs (AMD EPYC).", "Our DFT code, r²SCAN DFPT Γ-point phonons, permittivity and Born charges with their ground state (28 atoms, 36 k-points, further k-points of its own for the field's response): 76 s on 16 vCPUs (AMD EPYC).", "pydefect, finite-size charge corrections, 14 runs: 2 to 4 s each on 4 vCPUs, summing to 38 s.", "Its runs, timed or not, include those on the perfect crystal, and any on an element, but not those behind its hull of competing phases."]}}